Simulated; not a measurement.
{"formula": "BaY2Te4", "space_group": "Pnma", "property": "point defect", "of": {"defect": "interstitial Te"}, "method": {"name": "HSE06 supercell at one k-point, with the atoms held where r²SCAN+rVV10 left them after a search in PBEsol, and corrected for its size", "program": "VASP 6.6.1, with our DFT code for the band gap and the permittivities, and pydefect 0.10.1 for the correction"}, "notes": ["Charges from 0 to −2 were calculated, in a supercell of 84 atoms whose images lie 13.4 Å apart. There, at one mean-value k-point, away from Γ, VASP relaxed nine defect structures with PBEsol, and then, with r²SCAN+rVV10, the best at each charge that the defect held. A relaxation stops, often at its first step in the second functional, once it is predicted to gain under 4 meV more in the first or 8 meV in the second, and that gain is counted. One that runs out of steps may have up to 50 meV left. The size correction (after Kumagai and Oba) uses a static permittivity of 14.2 to 15.8 by axis.", "Only its likeliest places were calculated, so a lower one may have been missed. Only the nearest neighbours are listed, so longer bonds may be left out.", "The remaining notes are on the crystal's structure and ground state.", "Without spin–orbit coupling, a narrow gap in r²SCAN+rVV10 of a compound of Sb, Te, Hg or Tl can be too wide as well as too narrow.", "With spin–orbit coupling a gap in r²SCAN+rVV10 is usually too narrow, so it needn't be nearer the real one than the gap without."], "caution": "Some of these results are doubtful; see the notes after them.", "values": {"host_band_gap_eV": 1.41, "stable_charges": [0, -2], "further_charges_may_be_stable": true, "transition_levels": [{"charges": "0/-2", "above_valence_band_eV": 1.31, "below_conduction_band_eV": 0.1}]}, "structure": {"cell": {"a": 13.708, "b": 4.458, "c": 16.193}, "sites": [["Ba", "4c", 0.2385, 0.25, 0.1695], ["Y", "4c", 0.059, 0.25, 0.3906], ["Y", "4c", 0.0815, 0.25, 0.9036], ["Te", "4c", 0.0914, 0.25, 0.5765], ["Te", "4c", 0.2956, 0.25, 0.8387], ["Te", "4c", 0.3723, 0.25, 0.5292], ["Te", "4c", 0.4726, 0.25, 0.284]], "relaxed_in": "r²SCAN+rVV10", "starting_structure": "a measured one from the Crystallography Open Database"}, "ground_state": {"method": "r²SCAN+rVV10", "program": "our DFT code", "energy_above_hull_meV_per_atom": 0, "magnetic_order": "none"}, "notes_on_the_results": {"notes": ["VASP then ran HSE06 on four of the defect's structures and on the perfect cell, with the atoms held. Those are the states that were stable in r²SCAN or might become so, and the hybrid hasn't tested any other charge. The valence-band top is the perfect cell's highest level, moved by r²SCAN's step from its k-point to the true top, and the gap of 1.4 eV is HSE06's by our DFT code. These values leave out spin–orbit coupling, which narrows the ground state's gap by 0.20 eV.", "As the Fermi level rises through the gap, the defect's charge goes from 0 to −2. (0/−2) lies 1.31 eV above the valence-band top and 0.10 eV below the conduction-band bottom. It takes more than one electron at once, but there the charge −1 lies 0.04 eV higher, so near that a negative U isn't shown. No positive state was found to be stable in the gap.", "Counting from the valence-band top, the study from r²SCAN+rVV10's energies, in the same gap, has (0/−2) at 1.27 eV.", "At a charge of −2, it has 4 Y at 3.01 to 3.39 Å, 4 Te at 3.24 to 3.68 Å and 1 Ba at 3.31 Å, and one Te atom has moved 0.8 Å away from it. At a charge of 0, it has 1 Te at 2.72 Å and 3 Y at 3.01 to 3.17 Å, and one Te atom has moved 1.4 Å away from it.", "No run was made at a positive charge, since the search stops where PBEsol shows no level of the defect's own for more holes, so such a state isn't ruled out. That near the conduction-band bottom, and at so high a charge, (0/−2) may not lie in the gap at all, given the error of the correction for the cell's size.", "The remaining notes are on the crystal's structure and ground state.", "The ground state's band edges weren't searched for again with spin–orbit coupling, so its gap with that may be too wide."], "on_the_method": {"known_error": "This sort of defect wasn't checked systematically, but donors' levels deeper than 0.1 eV were 0.3 eV from measured ones on average, and anion vacancies' 0.5 eV."}}, "run_times": {"this_property": ["Our DFT code, r²SCAN single point (28 atoms, 12 k-points): 37 s on 4 vCPUs (AMD EPYC).", "Our DFT code, r²SCAN single point (28 atoms, 60 k-points): 29 s on 16 vCPUs (AMD EPYC).", "Our DFT code, r²SCAN single point with band energies, 2 runs (28 atoms, 12 k-points): 16 s (bands at 7 k-points) and 62 s (bands at 76 k-points) on 16 vCPUs (AMD EPYC).", "Our DFT code, HSE06 single point with band energies (28 atoms, 6 k-points, bands at 2 k-points): 6.2 min on 32 vCPUs (Intel Xeon).", "Our DFT code, r²SCAN single point with band energies (28 atoms, 24 k-points, bands at 4 k-points): 62 s on 4 vCPUs (Intel Xeon Platinum 8259CL).", "Our DFT code, r²SCAN DFPT Γ-point phonons, permittivity and Born charges with their ground state (28 atoms, 24 k-points, further k-points of its own for the field's response): 13 s on one H100 GPU.", "pydefect, finite-size charge corrections, 20 runs: 2 to 10 s each on 4 vCPUs (AMD EPYC), summing to 75 s.", "Its runs, timed or not, include those on the perfect crystal, and the semilocal search for the defect's structures."]}}